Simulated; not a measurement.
{"formula": "MgSnAsP", "space_group": "Cc", "property": "Seebeck coefficient against doping and temperature", "of": {"carriers": "holes"}, "method": {"name": "Boltzmann equation at a constant relaxation time, on r²SCAN's bands with spin–orbit coupling and without rVV10", "program": "The DFT code and BoltzTraP2 26.3.1", "known_error": "In our only tests with gaps over 1 eV in r²SCAN, on three oxides and TiCoSb, whose gaps reach 2.2 eV, it fell short of all 14 measured coefficients, typically by a third."}, "notes": ["BoltzTraP2 interpolated the bands from 430 k-points that symmetry leaves distinct, and misses further points near the edges by about 1 meV.", "Each mass is that of one parabolic band with as many holes and the same conductivity or Seebeck coefficient.", "The values without an axis are for grains of all orientations side by side. In so low a symmetry the axes are the conductivity's principal ones, which are found anew at each doping and temperature.", "While one sign of carrier conducts, the coefficient depends on how the relaxation time changes with energy, and not on its length. The second set of values has scattering in proportion to the density of states, which in doped crystals missed measurements by more, nearly always falling short, and sometimes had the wrong sign.", "Doping only moves the Fermi level in the static crystal's bands, which is crude at 10²¹ per cm³. Phonon drag and polarons are left out, and whether the crystal can be so doped or so heated isn't calculated.", "The remaining notes are on the crystal's structure and ground state.", "The gap in r²SCAN+rVV10 is typically 20 to 30% too narrow, by our tests."], "structure": {"cell": {"a": 8.455, "b": 8.457, "c": 7.181, "beta": 125.78}, "sites": [["Mg", "4a", 0, 0.1332, 0], ["Sn", "4a", 0.0102, 0.3784, 0.5001], ["As", "4a", 0.131, 0.1234, 0.7495], ["P", "4a", 0.1301, 0.3782, 0.2507]], "relaxed_in": "r²SCAN+rVV10", "starting_structure": "a calculated one from the Open Quantum Materials Database"}, "values": {"net_doping_per_cm3": [1e+18, 1e+19, 1e+20, 1e+21], "seebeck_coefficient_microvolt_per_K": {"300 K": [452, 269, 136, 58], "600 K": [609, 414, 237, 106], "900 K": [691, 494, 304, 142]}, "seebeck_coefficient_with_scattering_by_density_of_states_microvolt_per_K": {"300 K": [333, 153, 49, 22], "600 K": [476, 283, 122, 42], "900 K": [560, 368, 187, 64]}, "seebeck_coefficient_by_axis_microvolt_per_K": {"best conducting": {"300 K": [437, 253, 121, 52], "600 K": [588, 393, 218, 98], "900 K": [673, 476, 287, 134]}, "second": {"300 K": [476, 290, 145, 59], "600 K": [622, 426, 244, 106], "900 K": [697, 500, 308, 142]}, "third": {"300 K": [478, 297, 169, 66], "600 K": [650, 454, 272, 119], "900 K": [723, 526, 332, 155]}}, "conductivity_over_relaxation_time_1e18_per_ohm_m_s": {"300 K": [0.053, 0.51, 4.2, 34], "600 K": [0.041, 0.41, 3.8, 32], "900 K": [0.036, 0.35, 3.5, 30]}, "conductivity_over_relaxation_time_by_axis_1e18_per_ohm_m_s": {"best conducting": {"300 K": [0.098, 0.91, 6.8, 44], "600 K": [0.065, 0.64, 5.7, 42], "900 K": [0.051, 0.51, 4.8, 38]}, "second": {"300 K": [0.04, 0.39, 3.7, 31], "600 K": [0.035, 0.35, 3.4, 30], "900 K": [0.032, 0.32, 3.1, 28]}, "third": {"300 K": [0.022, 0.21, 2.1, 26], "600 K": [0.023, 0.23, 2.4, 25], "900 K": [0.024, 0.24, 2.4, 24]}}, "undoped_seebeck_coefficient_microvolt_per_K": {"900 K": -426}, "undoped_seebeck_coefficient_with_scattering_by_density_of_states_microvolt_per_K": {"900 K": -751}, "undoped_seebeck_coefficient_by_axis_microvolt_per_K": {"best conducting": {"900 K": -310}, "second": {"900 K": -468}, "third": {"900 K": -530}}, "undoped_conductivity_over_relaxation_time_1e18_per_ohm_m_s": {"900 K": 0.00098}, "undoped_conductivity_over_relaxation_time_by_axis_1e18_per_ohm_m_s": {"best conducting": {"900 K": 0.0011}, "second": {"900 K": 0.00096}, "third": {"900 K": 0.00086}}, "undoped_carriers_of_each_sign_per_cm3": {"900 K": 6500000000000000.0}, "fermi_level_below_the_valence_band_top_eV": {"300 K": [-0.06, 0.0, 0.09, 0.27], "600 K": [-0.21, -0.09, 0.05, 0.25], "900 K": [-0.39, -0.21, -0.02, 0.22]}, "conductivity_mass_in_electron_masses": {"300 K": [0.53, 0.56, 0.67, 0.84], "600 K": [0.69, 0.69, 0.73, 0.87], "900 K": [0.79, 0.79, 0.82, 0.94]}, "seebeck_mass_in_electron_masses": {"300 K": [0.73, 0.79, 1.1, 2.0], "600 K": [1.2, 1.3, 1.4, 1.9], "900 K": [1.5, 1.6, 1.6, 1.9]}, "highest_power_factor_over_relaxation_time_1e10_W_per_m_K2_s": {"300 K": 11, "600 K": 37, "900 K": 61}, "doping_at_that_power_factor_per_cm3": {"300 K": 1e+21, "600 K": 1e+21, "900 K": 1e+21}, "seebeck_coefficient_at_that_power_factor_microvolt_per_K": {"300 K": 58, "600 K": 106, "900 K": 142}, "with_a_coefficient_of_at_least_100_microvolt_per_K": {"highest_power_factor_over_relaxation_time_1e10_W_per_m_K2_s": {"300 K": 9.4}, "doping_at_that_power_factor_per_cm3": {"300 K": 2e+20}, "seebeck_coefficient_at_that_power_factor_microvolt_per_K": {"300 K": 100}}, "gap_of_these_bands_eV": 1.36}, "ground_state": {"method": "r²SCAN+rVV10", "program": "dft", "energy_above_hull_meV_per_atom": 2, "magnetic_order": "none"}, "notes_on_the_results": {"notes": ["The bands have a gap of 1.36 eV, against a gap of 1.39 eV without spin–orbit coupling.", "Within 0.3 eV of their top, the valence bands have maxima at Γ (one valley), at Γ (one valley, 0.10 eV lower) and at Γ (one valley, 0.26 eV lower).", "The undoped values hang on the gap, and the coefficient above all on the assumption that electrons and holes have the same relaxation time. At 900 K they hold only for a perfect crystal, since a real one's defects can outnumber so few carriers. At 300 and 600 K the gap is too wide for the sums to give them.", "The highest power factor is sought among the dopings of 10¹⁷ to 10²¹ per cm³ that give the coefficient the carriers' own sign, and leave the Fermi level within 0.5 eV of the gap. At 300, 600 and 900 K it is still rising at one of those limits. At 300 K its coefficient is under 100 μV/K in size, so the carriers' own conduction of heat would leave a poor thermoelectric."]}, "run_times": {"this_property": ["r²SCAN single point, 2 runs (8 atoms): 8 s (48 k-points) and 18 s (200 k-points) on 4 vCPUs (AMD EPYC).", "r²SCAN single point with band energies, 2 runs (8 atoms, 48 k-points): 11 s (bands at 20 k-points) and 23 s (bands at 106 k-points) on 4 vCPUs (AMD EPYC).", "r²SCAN+SOC single point with band energies, 4 runs (8 atoms, 48 k-points): from 18 s (bands at 26 k-points) to 39 s (bands at 183 k-points) on 16 vCPUs, summing to 1.8 min.", "BoltzTraP2, band interpolation and Boltzmann transport (8 atoms, 16 bands, 430 irreducible k-points): 32 s on 4 vCPUs (AMD EPYC).", "BoltzTraP2, band interpolation and search for valleys (8 atoms, 16 bands, 430 irreducible k-points): 25 s on 4 vCPUs (AMD EPYC).", "Together these used 37 vCPU-minutes."]}}